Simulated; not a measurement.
{"formula": "RhSF", "space_group": "P3m1", "property": "point defect", "of": {"defect": "interstitial Rh"}, "method": {"name": "HSE06 supercell at one k-point, with the atoms held where r²SCAN+rVV10 left them after a search in PBEsol, and corrected for its size", "program": "VASP 6.6.1, with our DFT code for the band gap and the permittivities, our DFT code for the search for higher spins, and pydefect 0.10.1 for the correction"}, "notes": ["Charges from +3 to −3 were calculated, in a supercell of 54 atoms whose images lie 9.8 Å apart. There, at one mean-value k-point, away from Γ, VASP relaxed 22 defect structures with PBEsol, and then, with r²SCAN+rVV10, the best at each charge that the defect held. A relaxation stops, often at its first step in the second functional, once it is predicted to gain under 4 meV more in the first or 8 meV in the second, and that gain is counted. One that runs out of steps may have up to 50 meV left. The size correction (after Kumagai and Oba) uses a static permittivity of 5.0 to 17.5 by axis.", "The remaining notes are on the crystal's structure and ground state.", "In our tests on compounds of Rh, Ir, Pd, Pt or Au with oxygen or a halogen, the gap in r²SCAN+rVV10 was typically 30 to 50% narrower than HSE06's, which may itself be too wide."], "caution": "Some of these results are doubtful; see the notes after them.", "structure": {"cell": {"a": 3.276, "c": 4.817}, "sites": [["Rh", "1a", 0, 0, 0], ["S", "1b", "1/3", "2/3", 0.2467], ["F", "1c", "2/3", "1/3", 0.7524]], "relaxed_in": "r²SCAN+rVV10", "starting_structure": "a guess, made by putting other elements into another crystal's structure, and relaxing or resizing it with learned potentials"}, "values": {"host_band_gap_eV": 2.05, "stable_charges": [3, 2, 1, 0, -1], "transition_levels": [{"charges": "+3/+2", "above_valence_band_eV": null, "below_conduction_band_eV": null}, {"charges": "+2/+1", "above_valence_band_eV": 0.8, "below_conduction_band_eV": 1.24}, {"charges": "+1/0", "above_valence_band_eV": 1.64, "below_conduction_band_eV": 0.4}, {"charges": "0/-1", "above_valence_band_eV": 1.69, "below_conduction_band_eV": 0.36}]}, "ground_state": {"method": "r²SCAN+rVV10", "program": "our DFT code", "energy_above_hull_meV_per_atom": 0, "magnetic_order": "none"}, "notes_on_the_results": {"notes": ["VASP then ran HSE06 on six of the defect's structures and on the perfect cell, with the atoms held. Those are the states that were stable in r²SCAN or might become so, with any other spin that lay lowest in PBEsol but that neither of the two could hold, and the hybrid hasn't tested any other charge. The valence-band top is the perfect cell's highest level, moved by r²SCAN's step from its k-point to the true top, and the gap of 2.0 eV is HSE06's by our DFT code.", "As the Fermi level rises through the gap, the defect's charge goes from +3 to +2, then +1, then 0, then −1. (+2/+1) lies 0.80 eV above the valence-band top and 1.24 eV below the conduction-band bottom. (+1/0) lies 1.64 eV above the valence-band top and 0.40 eV below the conduction-band bottom. (0/−1) lies 1.69 eV above the valence-band top and 0.36 eV below the conduction-band bottom.", "At a charge of +3, it has 3 F at 2.13 Å and 3 S at 2.30 Å. At a charge of +2, with three unpaired electrons and 62% of the atoms' spin on one Rh, it has 3 F at 2.27 Å, 3 S at 2.34 Å and 2 Rh at 2.66 to 2.69 Å. At a charge of +1, with two unpaired electrons and 66% of the atoms' spin on one Rh, it has 3 S at 2.29 to 2.37 Å, 3 F at 2.29 to 2.37 Å and 2 Rh at 2.65 to 2.69 Å. At a charge of 0, with one unpaired electron and 71% of the atoms' spin on one Rh, it has 3 S at 2.26 to 2.29 Å, 3 F at 2.38 to 2.43 Å and 2 Rh at 2.59 to 2.62 Å. At a charge of −1, it has 3 S at 2.24 to 2.33 Å, 3 F at 2.36 to 2.47 Å and 2 Rh at 2.58 to 2.66 Å.", "Where a closed shell's last filled and first empty orbitals lay close in energy and were at least partly localised, our DFT code relaxed it in r²SCAN+rVV10 both without spin and as a triplet. For the charge of +3, where they lay 0.55 eV apart, the triplet lies 0.16 eV higher than the closed shell. For the charge of −1, where they lay 0.66 eV apart, the triplet lies 0.63 eV higher than the closed shell once the spread carriers have moved with the band edges (0.39 eV higher before). Our DFT code then ran HSE06 on both spins, each held at its own structure in r²SCAN+rVV10. In HSE06 the triplet at +3 is 0.43 eV higher than the closed shell. At the closed shell's structure instead, the triplet lies 0.91 eV higher than the closed shell. In HSE06 the triplet at −1 is 0.22 eV higher than the closed shell. At the closed shell's structure instead, the triplet lies 0.30 eV higher than the closed shell. No state with opposed spins and no net moment was sought.", "Where Rh has a partly filled d or f shell, its levels are less sure, since its structures and spins come from semilocal functionals, and a hybrid too can misplace such a shell. That near the valence-band top, and at so high a charge, (+3/+2) may not lie in the gap at all, given the error of the correction for the cell's size.", "Each charge's spin was chosen at a k-point that splits degenerate levels, and in PBEsol unless another came close there or a triplet was run as above, so a higher one may be the true one. Only its likeliest places were calculated, so a lower one may have been missed. Only the nearest neighbours are listed, so longer bonds may be left out.", "The charge 0 is stable by only 0.03 eV, which is within this method's error, so it may not be stable at all.", "At one or more charges, the potentials at the distant atoms, on which the correction for the supercell's size is aligned, disagree among themselves. So that correction is unusually uncertain there, and the values that it's likeliest to spoil aren't given."], "on_the_method": {"known_error": "This sort of defect wasn't checked systematically, but donors' levels deeper than 0.1 eV were 0.3 eV from measured ones on average, and anion vacancies' 0.5 eV."}}, "run_times": {"this_property": ["Our DFT code, r²SCAN single point, 2 runs (3 atoms): 3 s (972 k-points) and 4 s (240 k-points) on 4 vCPUs.", "Our DFT code, r²SCAN single point with band energies, 3 runs (3 atoms, 240 k-points): from 3 s (bands at 17 k-points) to 6 s (bands at 193 k-points) on 4 vCPUs (AMD EPYC), summing to 13 s.", "Our DFT code, HSE06 single point with band energies (3 atoms, 384 k-points, bands at 3 k-points): 14 s on 16 vCPUs (Intel Xeon).", "Our DFT code, r²SCAN single point with band energies (3 atoms, 450 k-points, bands at 4 k-points): 7 s on 4 vCPUs (Intel Xeon).", "Our DFT code, r²SCAN DFPT Γ-point phonons, permittivity and Born charges with their ground state (3 atoms, 384 k-points, further k-points of its own for the field's response): 19 s on 4 vCPUs (Intel Xeon).", "pydefect, finite-size charge corrections, 42 runs: 2 to 4 s each on 4 vCPUs, summing to 1.7 min.", "Our DFT code, r²SCAN+rVV10 relaxation of a supercell's atoms, to compare its spins, 6 runs (55 atoms, 1 k-point): from 86 s (2 steps) to 11 min (spin-polarised, 5 steps) on 4 vCPUs (Intel Xeon), summing to 32 min.", "Our DFT code, HSE06 single point of a supercell, to compare its spins, 6 runs (55 atoms, 1 k-point): from 3.9 min to 15 min (spin-polarised) on 4 vCPUs (Intel Xeon), summing to 53 min.", "Its runs, timed or not, include those on the perfect crystal, and the semilocal search for the defect's structures."]}}